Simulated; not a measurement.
{"formula": "Ba2Y(CO3)2F3", "space_group": "Pbcn", "property": "point defect", "of": {"defect": "F on O's site", "site": ["O", "8d", 0.0894, 0.4797, 0.8862]}, "method": {"name": "DD-RSH-CAM supercell at one k-point, with the atoms held where r²SCAN left them after a search in PBEsol, and corrected for its size", "program": "VASP 6.6.1, with our DFT code for the band gap and the permittivities, and pydefect 0.10.1 for the correction"}, "notes": ["The study in r²SCAN has these doubts. A charge more negative than −1 would be unusual for this defect, and isn't counted. Its last electrons may be trapped on the host's atoms beside it. Whether a charge more negative than −1 is stable isn't known, since that turns on an energy that this method can't give. The hybrid ran only on its structures, so a level beside a charge of −2 isn't settled here either.", "Only the nearest neighbours are listed, so longer bonds may be left out.", "In our tests on nine oxides of Zn, Cd or main-group metals, DD-RSH-CAM's gap was always wider than the measured one, by 0.7 eV on average. So this gap may be too wide, and levels may lie nearer one edge or both than is given.", "The remaining notes are on the crystal's structure and ground state.", "The gap in r²SCAN is typically 20 to 30% too narrow, by our tests."], "caution": "Some of these results are doubtful; see the notes after them.", "values": {"host_band_gap_eV": 10.13, "stable_charges": [1, -1], "further_charges_may_be_stable": true, "transition_levels": [{"charges": "+1/-1", "above_valence_band_eV": 5.96, "below_conduction_band_eV": 4.17}]}, "structure": {"cell": {"a": 9.467, "b": 6.96, "c": 11.805}, "sites": [["Ba", "8d", 0.1203, 0.2382, 0.0711], ["Y", "4c", 0, 0.7726, 0.25], ["C", "8d", 0.1943, 0.4795, 0.3204], ["O", "8d", 0.0894, 0.4797, 0.8862], ["O", "8d", 0.1876, 0.4562, 0.7176], ["O", "8d", 0.202, 0.1197, 0.8552], ["F", "4c", 0, 0.1003, 0.25], ["F", "8d", 0.0941, 0.1504, 0.578]], "relaxed_in": "r²SCAN", "starting_structure": "a measured one from the Crystallography Open Database"}, "ground_state": {"method": "r²SCAN", "program": "our DFT code", "energy_above_hull_meV_per_atom": 0, "magnetic_order": "none"}, "notes_on_the_results": {"notes": ["Charges from +1 to −3 were calculated, in a supercell of 112 atoms whose images lie 11.7 Å apart. There, at one mean-value k-point, away from Γ, VASP relaxed 20 defect structures with PBEsol, and then, with r²SCAN, the best at each charge that the defect held. A relaxation stops, often at its first step in the second functional, once it is predicted to gain under 4 meV more in the first or 8 meV in the second, and that gain is counted. One that runs out of steps may have up to 50 meV left. The size correction (after Kumagai and Oba) uses a static permittivity of 7.8 to 9.8 by axis. Of three sites it is on the one that is lowest at a charge of +1, by 0.07 and 0.17 eV in PBEsol. Its other charges were started only there, and on another site its levels may differ.", "VASP then ran DD-RSH-CAM on five of the defect's structures and on the perfect cell, with the atoms held. Those are the states that were stable in r²SCAN or might become so, and the hybrid hasn't tested any other charge. The valence-band top is the perfect cell's highest level, moved by r²SCAN's step from its k-point to the true top, and the gap of 10.1 eV is DD-RSH-CAM's by our DFT code. DD-RSH-CAM's share of exact exchange falls from 100% at short range to 37% at long range, which is the inverse of the crystal's electronic permittivity, and is half way between at 0.3 Å.", "As the Fermi level rises through the gap, the defect's charge seems to go from +1 to −1, then −2, then −3. (+1/−1) lies 5.96 eV above the valence-band top and 4.17 eV below the conduction-band bottom. It takes more than one electron at once, but there the charge 0 lies 0.07 eV higher, so near that a negative U isn't shown. (−1/−2) isn't settled, and came out 8.79 eV above the valence-band top and 1.33 eV below the conduction-band bottom. (−2/−3) isn't settled, and came out 9.06 eV above the valence-band top and 1.07 eV below the conduction-band bottom.", "Counting from the valence-band top, the study from r²SCAN's energies, in HSE06's gap of 7.4 eV, has (+1/−1) at 3.93 eV; (−1/−2) at 6.60 eV; (−2/−3) at 6.93 eV. That puts (+1/−1) 3.44 eV, (−1/−2) 0.76 eV and (−2/−3) 0.44 eV below HSE06's conduction-band bottom. Not all of that study's levels are settled.", "At a charge of +1, it has 1 C at 1.45 Å, where O had 1 C at 1.29 Å. At a charge of −1, it has 1 Y at 2.24 Å, 1 F at 2.53 Å, 2 Ba at 2.54 to 2.59 Å and 3 O at 2.55 to 2.66 Å, where O had 1 C at 1.29 Å, 2 O at 2.20 to 2.23 Å and 1 Ba at 2.77 Å (of which 1 C is now 2.87 Å away), and lies 0.7 Å off the site, and one O atom has moved 1.0 Å off its site. At a charge of −2, with one unpaired electron and 72% of the atoms' spin on one C and one Y, it has 1 Y at 2.27 Å, 2 Ba at 2.54 to 2.59 Å, 1 F at 2.58 Å, 2 O at 2.63 to 2.68 Å and 1 C at 2.75 Å, where O had 1 C at 1.29 Å and 1 O at 2.20 Å, and lies 0.6 Å off the site, and one C atom has moved 0.9 Å away from the defect's site. At a charge of −3, it has 1 Y at 2.33 Å, 1 C at 2.52 Å, 3 O at 2.52 to 2.76 Å, 2 Ba at 2.53 to 2.56 Å and 1 F at 2.54 Å, where O had 1 C at 1.29 Å, 1 O at 2.20 Å and 1 Y at 2.53 Å, and lies 0.8 Å off the site, and one C atom has moved 0.7 Å off its site.", "At a charge of −1, DD-RSH-CAM leaves a force of 1.9 eV/Å, net of any in the perfect cell, on an atom, so that state might gain up to some tenths of an eV by relaxing."], "on_the_method": {"known_error": "This sort of defect wasn't checked systematically, but donors' levels deeper than 0.1 eV were 0.4 eV from measured ones on average, and anion vacancies' 0.2 eV."}}, "run_times": {"this_property": ["Our DFT code, r²SCAN DFPT permittivity and Born charges with their ground state (56 atoms, 12 k-points, further k-points of its own for the field's response): 35 s on 16 vCPUs (AMD EPYC).", "Our DFT code, RPA@r²SCAN dielectric matrix at one q-point with its ground state (56 atoms, 2 k-points, 3,245 empty bands, 100 eV screening cutoff): 5.3 min on 16 vCPUs (AMD EPYC).", "Our DFT code, DD-RSH-CAM single point (56 atoms, 8 k-points): 3.3 min on 32 vCPUs (AMD EPYC).", "Our DFT code, DD-RSH-CAM's screened stand-in single point with band energies (56 atoms, 8 k-points, bands at 5 k-points): 6.5 min on 32 vCPUs (AMD EPYC).", "Our DFT code, r²SCAN single point (56 atoms, 12 k-points): 17 s on 4 vCPUs (AMD EPYC 9R45).", "Our DFT code, HSE06 single point with band energies (56 atoms, 8 k-points, bands at 5 k-points): 6.5 min on 32 vCPUs (AMD EPYC).", "Our DFT code, r²SCAN single point with band energies (56 atoms, 45 k-points, bands at 4 k-points): 25 s on 16 vCPUs (AMD EPYC).", "Our DFT code, r²SCAN DFPT Γ-point phonons, permittivity and Born charges with their ground state (56 atoms, 12 k-points, further k-points of its own for the field's response): 4.3 min on 16 vCPUs (AMD EPYC).", "pydefect, finite-size charge corrections, 27 runs: 2 to 4 s each on 4 vCPUs, summing to 67 s.", "Its runs, timed or not, include those on the perfect crystal, and the semilocal search for the defect's structures."]}}